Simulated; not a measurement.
{"formula": "EuBiW2O9", "space_group": "Pnma", "property": "relaxed structure and ground state", "method": {"name": "PBE+U (U = 6.2 eV on W)", "program": "dft", "in_general": "The crystal is relaxed with density functional theory in a plane-wave PAW code, using PBE+U, with spin. That is PBE, a GGA functional, with Dudarev's U of 2.4 eV on V, 2.8 eV on Cr, 3.9 eV on Mn, 3.5 eV on Fe, 3.32 eV on Co, 6.2 eV on Ni, 4.38 eV on Mo and 6.2 eV on W. DFT starts from a learned potential's guess (PET-MAD or PET-OMat) where that lies near the starting structure, and from the starting structure too where the guess goes far. A few collinear magnetic orders are tried wherever a moment survives, and the relaxation keeps the starting symmetry unless such an order, or an order of the orbitals, lowers it. All this is at 0 K, for perfectly ordered crystals, without zero-point energy, spin–orbit coupling or long-range dispersion forces. Each U acts on the metal's d orbitals, made orthogonal to its neighbours' orbitals. The values are those that Wang et al. use (2021, Sci. Rep. 11, 15496), but we refitted V's, Cr's and Fe's to measured enthalpies, since theirs act on other orbitals and are too strong on these. With a U the d electrons can settle in several states. So where a magnetic ion's electrons have a choice of orbitals, or a magnet has little or no gap, the DFT code searches for the lowest state within the cell. Where its orbitals have less symmetry than the crystal, the atoms are free to follow.", "caveats": ["The reference energies of O₂, F₂, Cl₂ and each metal with a U, and most values of U, were fitted to measured formation enthalpies, which may have included this crystal's."]}, "caution": "Some of these results are doubtful; see the notes after them.", "values": {"volume_Å3_per_atom": 14.58, "density_g_per_cm3": 7.64, "formation_energy_eV_per_atom": -2.337, "band_gap_eV": 0.0, "magnetic_order": "ferromagnetic", "net_spin_moment_μB_per_formula_unit": 6.02, "largest_atomic_spin_moment_μB": 5.99}, "structure": {"cell": {"a": 33.181, "b": 5.76, "c": 3.968}, "sites": [["Eu", "4c", 0.1675, 0.25, 0.2354], ["Bi", "4c", 0.0254, 0.25, 0.7806], ["W", "4c", 0.2936, 0.25, 0.2884], ["W", "4c", 0.4205, 0.25, 0.7836], ["O", "4c", 0.2404, 0.25, 0.2301], ["O", "4c", 0.2976, 0.25, 0.7452], ["O", "4c", 0.4273, 0.25, 0.2417], ["O", "8d", 0.0294, 0.5214, 0.2375], ["O", "8d", 0.1125, 0.5057, 0.237], ["O", "8d", 0.1794, 0.0243, 0.7332]], "relaxed_in": "PBE+U (U = 6.2 eV on W)", "starting_structure": "a measured one from the Crystallography Open Database", "before_relaxation": {"space_group": "Pnma", "cell": {"a": 32.295, "b": 5.652, "c": 3.985}, "sites": [["Eu", "4c", 0.1667, 0.25, 0.2364], ["Bi", "4c", 0.0276, 0.25, 0.794], ["W", "4c", 0.294, 0.25, 0.3002], ["W", "4c", 0.422, 0.25, 0.7976], ["O", "4c", 0.2414, 0.25, 0.226], ["O", "4c", 0.2984, 0.25, 0.742], ["O", "4c", 0.4269, 0.25, 0.243], ["O", "8d", 0.0281, 0.5237, 0.2357], ["O", "8d", 0.1114, 0.5047, 0.2329], ["O", "8d", 0.1788, 0.0254, 0.7294]]}}, "measured": ["The calculation began from the structure of COD 7016236 (Li et al., Dalton Transactions, 2011, doi:10.1039/c1dt10460h)."], "notes_on_the_results": {"notes": ["Relaxed EuBiW₂O₉: space group Pnma, 52 atoms in the primitive cell, 14.58 Å³ per atom, 7.64 g/cm³", "Neighbours: Eu has 7 O at 2.35 to 2.42 Å [2 more O at 3.10 Å]. Bi has 6 O (2 at 2.25, 2 at 2.40 and 2 at 2.67 Å). W1 has 5 O (4 at 1.78 to 1.83 and 1 at 2.16 Å) [WO₅ trigonal bipyramid]. W2 has 6 O (3 at 1.79 to 1.83 and 3 at 2.13 to 2.16 Å) [WO₆ octahedron, uneven bonds, angles 76 to 104°]. O1 and O5 have 1 W at 1.78 to 1.79 Å and 1 Eu at 2.35 to 2.42 Å. O2 and O3 have 2 W (1 at 1.82 to 1.83 and 1 at 2.16 Å) (167 to 172° apart). O4 has 1 W at 2.13 Å and 3 Bi (1 at 2.25, 1 at 2.40 and 1 at 2.67 Å). O6 has 1 W at 1.83 Å and 2 Eu at 2.40 and 2.41 Å. The shortest Bi–W distance is 3.49 Å, Eu–W 3.62 Å, Bi–Bi 3.76 Å, Eu–Eu 3.97 Å and W–W 3.97 Å.", "DFT ends in this structure both from the starting structure and from a learned potential's guess.", "Formation energy: −2.337 eV per atom, from bcc Eu (space group Im-3m, taken as ferromagnetic), rhombohedral Bi (space group R-3m), W's fitted energy and O₂'s fitted energy.", "PBE binds trivalent Eu too weakly, by about 0.5 eV for each Eu atom beyond its usual error, in our test against measurement.", "A moment of about 6 μB marks Eu as trivalent, or nearly so. The real trivalent ion has no moment in its ground state, since its orbital moment, which is left out here, cancels its spin. PBE+U also puts its one empty majority-spin 4f level at or just above the Fermi level, which closes any real gap or makes it far too narrow.", "Magnetism: undecided, since the lowest states are too close to rank with confidence. One has opposed spins and no net moment, and the results here are for another, which is ferromagnetic, with a net moment of 6.02 μB per formula unit (μ₀M = 0.370 T). The moments within atomic spheres, whose radii are about 0.4 of each atom's shortest bond and so grow with it, are Eu 5.99, O6 −0.04 μB.", "This is the lowest state found from 13 collinear starts. On the structure relaxed from parallel spins, rougher runs with fewer k-points give the states these energies in meV per Eu, by the share of Eu–Eu pairs that are opposed: parallel, 0; none at 3.97 Å, none at 5.76 Å, none at 6.49 Å and all at 11.64 Å, +0.2; none at 3.97 Å, none at 5.76 Å, all at 6.49 Å and none at 11.64 Å, +0.9; none at 3.97 Å, none at 5.76 Å, all at 6.49 Å and all at 11.64 Å, +1.0; all at 3.97 Å, all at 5.76 Å, half at 6.49 Å and half at 11.64 Å, +4.9. With the full k-points, and relaxed only where that promised a gain, the best other state lies 0.2 meV per Eu higher. The list leaves out further states, from +2.4 up.", "Occupations of the d shells' natural orbitals, out of 1 for each spin, with U = 6.2 eV on W: W1, 0.39 × 2, 0.37, 0.35, 0.31 in both spins; W2, 0.40, 0.37, 0.36 × 2, 0.32 in both spins.", "Band gap (PBE+U): none, or under 0.05 eV. Its Fermi level lies about 0.2 eV below a gap of about 2.8 eV, with 4 holes between them for every 52 atoms. The density of states at the Fermi level, averaged over about 0.1 eV, is 0.47 per eV per atom. Its spin polarisation is 80%, in favour of the majority spin. It is on the verge of being a half-metal, and isn't counted as one: the minority spin has a gap of 3.04 eV, with the Fermi level within 0.05 eV of its lower edge. But PBE puts europium's filled 4f states too high, which often closes a gap, and makes what is said of the two spins unreliable. The electrons here nearly fill whole bands, so the real crystal may well be a semiconductor."], "on_the_method": {"caveats": ["A moment of about 6 μB marks Eu as trivalent, or nearly so. The real trivalent ion has no moment in its ground state, since its orbital moment, which is left out here, cancels its spin. PBE+U also puts its one empty majority-spin 4f level at or just above the Fermi level, which closes any real gap or makes it far too narrow.", "The density of states at the Fermi level, averaged over about 0.1 eV, is 0.47 per eV per atom. Its spin polarisation is 80%, in favour of the majority spin. It is on the verge of being a half-metal, and isn't counted as one: the minority spin has a gap of 3.04 eV, with the Fermi level within 0.05 eV of its lower edge. But PBE puts europium's filled 4f states too high, which often closes a gap, and makes what is said of the two spins unreliable.", "PBE binds trivalent Eu too weakly, by about 0.5 eV for each Eu atom beyond its usual error, in our test against measurement."]}}, "run_times": {"this_calculation": ["The learned potential PET-OMat, first guess at the structure, which DFT may not use (52 atoms): 15 s on 4 vCPUs (AMD EPYC).", "PBE+U single point, 21 runs (spin-polarised): from 20 s (52 atoms, 20 k-points) to 9.2 min (104 atoms, 96 k-points) on 16 vCPUs, summing to 33 min.", "PBE+U relaxation, 3 runs (52 atoms, spin-polarised): from 23 s (35 k-points, 2 steps) to 2.4 min (60 k-points, 8 steps) on 16 vCPUs, summing to 3.6 min.", "PBE+U single point with band energies, 2 runs (52 atoms, 192 k-points, spin-polarised): 2.5 min (bands at 106 k-points) and 5.1 min (bands at 17 k-points) on 16 vCPUs.", "Together these used 12 vCPU-hours."]}}